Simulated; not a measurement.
{"formula": "K3CoCl5", "space_group": "I4/mcm", "property": "electric field gradients and quadrupole couplings", "method": {"name": "r²SCAN+U+rVV10 (U = 2.3 eV on Co)", "program": "dft", "known_error": "In our tests on 74 crystals, none a known magnet or with a U, 83 quadrupole couplings lay typically 10% from the measured ones, but small ones can be far off, and in four salts with nearly degenerate d orbitals Fe's Mössbauer splittings were mostly 1.6 to 3 times too large."}, "notes": ["The gradients are for atoms at rest. Vzz is the tensor's principal value of largest size. A coupling is the size of eQVzz/h, for the isotope's tabulated quadrupole moment Q (Stone, IAEA, INDC(NDS)-0833, 2021). A site's number counts its element's sites in the structure's order.", "The gradients are those of the magnetic state, whose order, uneven filling of the orbitals or slight distortion can give a site a gradient or an asymmetry that the structure's symmetry forbids. Where it makes a site's atoms differ, the largest is given. An NQR line leaves out the hyperfine field of that order, which would split it.", "The remaining notes are on the crystal's structure and ground state.", "In our tests on five chlorides and bromides, the gap in r²SCAN with a U was up to 1.5 eV too narrow.", "r²SCAN+U+rVV10 can choose the wrong magnetic order, or give one to a crystal that really has none."], "caution": "The crystal's structure or ground state is in some doubt; see the notes after the results.", "structure": {"cell": {"a": 8.282, "c": 13.976}, "sites": [["K", "4a", 0, 0, 0.25], ["K", "8h", 0.158, 0.658, 0], ["Co", "4b", 0, 0.5, 0.25], ["Cl", "4c", 0, 0, 0], ["Cl", "16l", 0.151, 0.651, 0.3506]], "relaxed_in": "r²SCAN+U+rVV10 (U = 2.3 eV on Co)", "starting_structure": "a calculated one from the Alexandria database"}, "values": {"sites": {"K1": {"Vzz_1e21_V_per_m2": -0.64, "asymmetry": 0.0, "isotope": "39K", "quadrupole_coupling_size_MHz": 0.938, "highest_NQR_line_MHz": 0.469}, "K2": {"Vzz_1e21_V_per_m2": -1.87, "asymmetry": 0.12, "isotope": "39K", "quadrupole_coupling_size_MHz": 2.73, "highest_NQR_line_MHz": 1.37}, "Co": {"Vzz_1e21_V_per_m2": -1.96, "asymmetry": 0.0, "isotope": "59Co", "quadrupole_coupling_size_MHz": 19.9, "highest_NQR_line_MHz": 4.27}, "Cl1": {"Vzz_1e21_V_per_m2": 0.54, "asymmetry": 0.0, "Vzz_axis": "along c (towards a neighbouring K)", "isotope": "35Cl", "quadrupole_coupling_size_MHz": 1.07, "highest_NQR_line_MHz": 0.536}, "Cl2": {"Vzz_1e21_V_per_m2": 8.09, "asymmetry": 0.05, "Vzz_axis": "towards a neighbouring Co", "isotope": "35Cl", "quadrupole_coupling_size_MHz": 16.0, "highest_NQR_line_MHz": 7.99}}}, "ground_state": {"method": "r²SCAN+U+rVV10", "program": "dft", "energy_above_hull_meV_per_atom": 4, "magnetic_order": "antiferromagnetic", "kind_of_order_is_decided_in_this_method": false}, "notes_on_the_results": {"notes": ["By Löwdin's projections, Cl1's p orbital along the axis of Vzz holds 1.94 electrons, and the two across it 1.94 each on average; Cl2's p orbital along the axis of Vzz holds 1.81 electrons, and the two across it 1.94 each on average. These counts move charge from anions to cations, so they compare only between sites with like neighbours, and to about 0.03 electron. In our tests an imbalance of under 0.2 electron followed the gradient poorly.", "The remaining notes are on the crystal's structure and ground state.", "The magnetic order is undecided, since the lowest states are too close to rank with confidence.", "The gap depends on the order: in r²SCAN+U+rVV10 and on the same k-points, another state, with a net moment of 3.0 μB per formula unit, has a gap that is 0.14 eV narrower.", "The electrons with a U may settle in several states, and this is the lowest that a search found in this cell."]}, "run_times": {"this_property": ["r²SCAN+U+rVV10 single point with electric field gradients (18 atoms, 75 k-points, spin-polarised): 47 s on 16 vCPUs (Intel Xeon).", "r²SCAN+U+rVV10 single point (18 atoms, 75 k-points, spin-polarised): 58 s on 16 vCPUs (Intel Xeon).", "Together these used 28 vCPU-minutes."]}}